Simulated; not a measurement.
{"formula": "Ce2Ni3Si5", "space_group": "Ibam", "property": "Bader charges", "method": {"name": "r²SCAN, with Bader's analysis of the density", "program": "our DFT code", "known_error": "In our tests on over 100 crystals, our DFT code's and VASP's mean charges of an element differed by 0.01 e in the median, and by about 0.3 e at most, in perchlorates, where our DFT code's match a calculation with all the electrons."}, "notes": ["Sites are numbered by element in the order of the structure's list, and are given only where an element's atoms differ by 0.05 e or more.", "A Bader charge is not an oxidation state: in a salt it's usually smaller, and in an alloy it also counts how the atoms share the space.", "Our own script averages the atoms' charges, and gives any maximum of the density on a bond between two like atoms of a non-metal or metalloid to those atoms.", "Electrons between the atoms, as in an electride, count as an atom's unless the density has a maximum there.", "The remaining notes are on the crystal's structure and ground state.", "r²SCAN leaves the 4f electron of trivalent Ce at the Fermi level, which can make an insulator a metal. A partly filled 4f shell has several states in r²SCAN, and a calculation can end in one that is up to 0.1 eV per atom above the lowest.", "r²SCAN can give a metal moments that are too large, or that the real one lacks, and can choose the wrong order."], "structure": {"cell": {"a": 9.624, "b": 11.296, "c": 5.747}, "sites": [["Ce", "8j", 0.2374, 0.3701, 0], ["Ni", "4a", 0, 0, 0.25], ["Ni", "8j", 0.1117, 0.6334, 0], ["Si", "4b", 0.5, 0, 0.25], ["Si", "8g", 0, 0.2367, 0.25], ["Si", "8j", 0.1458, 0.1091, 0]], "relaxed_in": "r²SCAN", "starting_structure": "a calculated one from the Materials Project"}, "values": {"mean_charges_e": {"Ce": 1.46, "Ni": -0.68, "Si": -0.18}, "charges_of_unlike_sites_e": {"Ni1": -0.44, "Ni2": -0.79, "Si1": -0.02, "Si2": -0.13, "Si3": -0.3}, "mean_basin_volumes_Å3": {"Ce": 18.7, "Ni": 14.1, "Si": 15.3}}, "ground_state": {"method": "r²SCAN", "program": "our DFT code", "energy_above_hull_meV_per_atom": 0, "magnetic_order": "antiferromagnetic"}, "run_times": {"this_property": ["Our DFT code, r²SCAN single point with Bader charges (40 atoms, 144 k-points, spin-polarised): 9.2 min on 16 vCPUs (AMD EPYC)."]}}